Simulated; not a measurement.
{"formula": "Y2PtSi3", "space_group": "P6/mmm", "property": "surface energy and work function", "of": {"face": "(0 0 0 1)", "terminations": ["2 Y, with PtSi3 at 2.06 Å beneath it as cut", "PtSi3, with 2 Y at 2.06 Å beneath it as cut"]}, "method": {"name": "r²SCAN on a slab", "program": "dft", "known_error": "In our r²SCAN tests, work functions were 0.2 eV too low on average and up to 0.7 (37 faces of 16 crystals), and five elements' mean surface energies within 21% of measurement; compounds' are untested."}, "notes": ["The surface stress is rough: in our test on one face of a metal, it went from 0.8 to 1.9 N/m with the mesh and the thickness.", "The cut breaks 31.7 Y–Si (3.11 to 3.12 Å) and 10.6 Y–Pt (3.12 Å) bonds per nm², for the two new faces together.", "The slab's two sides differ, so its energy and stress are their means, and any pair of numbers is in the order of the terminations.", "The slab is bare and stoichiometric. A learned potential (PET-OMat) chose its cut and starting positions, from which r²SCAN relaxed it, with its middle held. A reconstruction may have been missed, and no other thickness was tried.", "The values leave out spin–orbit coupling."], "caution": "The crystal's structure or ground state is in some doubt; see the notes after the results.", "values": {"mean_surface_energy_J_per_m2": 1.83, "work_function_eV": [3.72, 4.98], "mean_tensile_surface_stress_averaged_over_directions_N_per_m": 0.5, "outer_atoms_move_out_from_slab_middle_A": [{"Y": -0.13}, {"Pt": -0.2, "Si": 0.01}]}, "structure": {"cell": {"a": 8.099, "c": 4.12}, "sites": [["Y", "1a", 0, 0, 0], ["Y", "3f", 0.5, 0, 0], ["Pt", "2d", "1/3", "2/3", 0.5], ["Si", "6m", 0.166, 0.332, 0.5]], "relaxed_in": "r²SCAN", "starting_structure": "a calculated one from the Materials Cloud three-dimensional crystals database, as copied in the data set Massive Atomic Diversity", "slab": {"atoms": 36, "thickness_A": 12.4, "surface_cell": {"a": 8.1, "b": 8.1, "gamma": 120.0}}}, "ground_state": {"method": "r²SCAN", "program": "dft", "energy_above_hull_meV_per_atom": 0, "magnetic_order": "none"}, "notes_on_the_results": {"notes": ["Another cut of this face gives 1.84 J/m², as the mean of its two sides.", "The remaining notes are on the crystal's structure and ground state.", "The crystal's relaxation began in space group P6_3/mmc with 24 atoms in the primitive cell, and ended within 0.03 Å of the higher symmetry of space group P6/mmm.", "Learned potentials relaxed some other structures of this formula and put them higher, and DFT didn't calculate them, so one may still be lower."]}, "run_times": {"this_property": ["The learned potential PET-OMat, first guess at the structure, which DFT may not use (12 atoms): 8 s on 4 vCPUs (Intel Xeon).", "The learned potential PET-OMat, screening and relaxations of candidate slabs, 3 runs (at most 112 atoms): from 34 s (1 face) to 2.6 min (11 faces) on 16 vCPUs (AMD EPYC), summing to 4.1 min.", "r²SCAN relaxation in a fixed cell, 5 runs (cell with vacuum): from 30 s (24 atoms, 45 k-points, 5 steps) to 62 s (48 atoms, 25 k-points, 6 steps) on 16 vCPUs (AMD EPYC), summing to 3.5 min.", "r²SCAN single point, 8 runs: from 24 s (36 atoms, 49 k-points, cell with vacuum) to 60 s (48 atoms, 49 k-points, cell with vacuum) on 16 vCPUs (AMD EPYC), summing to 5.1 min.", "r²SCAN single point (12 atoms, 784 k-points): 18 s on 4 vCPUs (AMD EPYC).", "Together these used 3.4 vCPU-hours.", "These runs were for 5 cuts of its faces together."]}}